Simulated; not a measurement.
{"case": "Ge in place of Al or In at the interface of In₀.₅Al₀.₅As on InP(001)", "method": "The results below are calculated by density functional theory, and not measured. Each follows the name of its functional. The learned potential PET-MAD relaxed 102 starting structures. From its lowest and displacements of the best, r²SCAN in our DFT code (PAW, 500 eV, Gaussian smearing of 0.1 eV) relaxed 22 to 0.02 eV/Å on a shifted 3×3 k-mesh, and gave the listed sites' values on 7×7. The cell keeps the clean superlattice's size. HSE06, also in our DFT code, ran on the whole cell at r²SCAN's structures. Its value is its difference from r²SCAN on 2×2, added to r²SCAN's. Taking that on 2×2 with another shift instead moves the energies and shifts that are given by up to 0.01 eV. Band edges are the bulk crystal's in the same functional, placed in the cell by the potential at its atoms. For the lower density, only each region's lowest site, and any undistorted rival of a distorted one, were relaxed again by r²SCAN in a wider cell, with spin where they had it and values on 4×4. The meshes leave a change of under about 0.03 eV between the densities unresolved. A site has spin only where a moment is given. Nothing has spin–orbit coupling.", "check_against_measurements": "Eight partition energies, of B, P and As between Si or Ge and SiGe and of Be and Zn at junctions on GaAs and InP, were compared with values worked out from measured concentrations, after scaling to the measured alloy where that differed. r²SCAN had the preferred side right in all eight and missed them by 0.05 eV (root mean square), and HSE06 by 0.07 eV, against 0.12 eV for guessing no preference. Arsenic was tested only against Ge, and the values on Si are means over two ordered alloys, of which that with 25% Ge gave P no preference. No measurement tested the segregation energies to the interface itself, the shifts, the offsets, any interstitial, any other dopant or host, or any other sort of junction.", "numerical_checks": "In 13 cases at such junctions, r²SCAN single points in VASP came within 0.02 eV of our DFT code's for one segregation energy each and any shift, and a finer k-mesh moved those by up to 0.02 eV. A longer search found no lower site for that energy. In eight more, with Li, Na, Cu, Br, Tl, Pb, Sc and Cd, r²SCAN in VASP came within 0.03 eV.", "limits": "This is one ordered interface at 0 K, with one dopant atom in each cell. It has no steps, dislocations, vacancies, clusters or second phases, which can dominate a real sample, and nothing tests whether so much of the dopant would dissolve.", "interface": "Calculated figures here are r²SCAN's, unless another method is named. The cell is a coherent (001) superlattice of 28 Å of InP and 31 Å of In₀.₅Al₀.₅As, in the zinc-blende structure, at r²SCAN's lattice constant of InP (a = 5.907 Å). The In₀.₅Al₀.₅As is stretched by 0.4% in the plane. The In₀.₅Al₀.₅As is an ordered stand-in for the random alloy, in which every As has two In and two Al neighbours. Its cations have the CuAu order, along an axis in the interface's plane. At both interfaces the InP ends in In, which bonds to As. The atoms and the period were relaxed in r²SCAN from the ideal lattice's sites. No intermixed or stepped interface was tried, and there are no dislocations.", "definitions": "The segregation energy is that of the cell with Ge on the lowest site found at the interface, less that with it on the lowest found in one side's interior, both in place of Al or In. It is negative where the dopant prefers the interface, which reaches from about 4.0 Å under the boundary to 3.0 Å over it. The boundary is the height at which InP, below, meets In₀.₅Al₀.₅As. The energies in sites count from that lowest site at the interface. Every cell is neutral and has one dopant, so in an interior too the dopants form a sheet. Its carriers can pass to the other side, 1 to 2 nm away, so that reference isn't a bulk crystal's at a set Fermi level. The shift is the rise that the dopant gives to the bands of In₀.₅Al₀.₅As against those of InP, from the electrostatic potential at each side's deep atoms, followed along its slope to the boundary. Only one of the cell's two interfaces is doped. An offset is the edge of In₀.₅Al₀.₅As less that of InP. Sites that replace different atoms are compared at the chemical potentials that the crystals InP, InAs and AlAs set. It wasn't tried in place of P or As or as an interstitial, where it may lie lower.", "dopant_density_in_1e14_per_cm2": 1.43, "segregation_energy_eV": {"from the interior of InP": {"r2SCAN": -0.1, "HSE06": -0.13}, "from the interior of In₀.₅Al₀.₅As": {"r2SCAN": 0.0, "HSE06": 0.0}}, "band_offset_shift_eV": {"r2SCAN": null, "HSE06": null}, "lowest_site_at_the_interface": {"relaxed_in": "r2SCAN", "place": "the second atomic layer of In₀.₅Al₀.₅As", "sort": "in place of In", "height_over_the_boundary_A": 2.2, "neighbours": "4 As at 2.56 to 2.57 Å", "replaces_atom": 81}, "partition_energy_eV": {"inside In₀.₅Al₀.₅As less inside InP": {"r2SCAN": -0.1, "HSE06": -0.13}}, "band_offsets_eV": {"r2SCAN": {"clean": {"valence": 0.15, "conduction": 0.27}}, "HSE06": {"clean": {"valence": 0.19, "conduction": 0.25}}}, "at_a_lower_density_in_r2SCAN": {"dopant_density_in_1e14_per_cm2": 0.72, "segregation_energy_eV": {"from the interior of InP": -0.06, "from the interior of In₀.₅Al₀.₅As": 0.0}, "band_offset_shift_eV": null, "neighbours_at_the_interface": "4 As at 2.54 to 2.55 Å"}, "sites": [{"relaxed_in": "r2SCAN", "place": "the interior of InP", "sort": "in place of In", "height_over_the_boundary_A": -15.6, "neighbours": "4 P at 2.47 Å", "replaces_atom": 33, "counts_as_the_interface": false, "energy_eV": {"r2SCAN": 0.1, "HSE06": 0.13}}, {"relaxed_in": "r2SCAN", "place": "the seventh atomic layer of InP", "sort": "in place of In", "height_over_the_boundary_A": -9.7, "neighbours": "4 P at 2.46 to 2.47 Å", "replaces_atom": 49, "counts_as_the_interface": false, "energy_eV": {"r2SCAN": 0.1}}, {"relaxed_in": "r2SCAN", "place": "the third atomic layer of InP", "sort": "in place of In", "height_over_the_boundary_A": -3.8, "neighbours": "4 P at 2.46 Å", "replaces_atom": 65, "counts_as_the_interface": true, "energy_eV": {"r2SCAN": 0.08}, "band_offset_shift_eV": {"r2SCAN": null}}, {"relaxed_in": "r2SCAN", "place": "the first atomic layer of InP", "sort": "in place of In", "height_over_the_boundary_A": -0.8, "neighbours": "2 P at 2.47 Å and 2 As at 2.54 Å", "replaces_atom": 73, "counts_as_the_interface": true, "energy_eV": {"r2SCAN": 0.06, "HSE06": 0.07}, "band_offset_shift_eV": {"r2SCAN": null, "HSE06": null}}, {"relaxed_in": "r2SCAN", "place": "the first atomic layer of InP", "sort": "in place of In", "height_over_the_boundary_A": -0.8, "neighbours": "2 P at 2.48 Å and 2 As at 2.56 Å", "replaces_atom": 75, "counts_as_the_interface": true, "energy_eV": {"r2SCAN": 0.09}, "band_offset_shift_eV": {"r2SCAN": null}}, {"relaxed_in": "r2SCAN", "place": "the second atomic layer of In₀.₅Al₀.₅As", "sort": "in place of In", "height_over_the_boundary_A": 2.2, "neighbours": "4 As at 2.56 to 2.57 Å", "replaces_atom": 81, "counts_as_the_interface": true, "energy_eV": {"r2SCAN": 0.0, "HSE06": 0.0}, "band_offset_shift_eV": {"r2SCAN": null, "HSE06": null}}, {"relaxed_in": "r2SCAN", "place": "the second atomic layer of In₀.₅Al₀.₅As", "sort": "in place of Al", "height_over_the_boundary_A": 2.3, "neighbours": "4 As at 2.53 to 2.56 Å", "replaces_atom": 83, "counts_as_the_interface": true, "energy_eV": {"r2SCAN": 0.06}, "band_offset_shift_eV": {"r2SCAN": null}}, {"relaxed_in": "r2SCAN", "place": "the interior of In₀.₅Al₀.₅As", "sort": "in place of Al", "height_over_the_boundary_A": 14.0, "neighbours": "4 As at 2.56 Å", "replaces_atom": 115, "counts_as_the_interface": false, "energy_eV": {"r2SCAN": 0.06}}, {"relaxed_in": "r2SCAN", "place": "the interior of In₀.₅Al₀.₅As", "sort": "in place of In", "height_over_the_boundary_A": 14.0, "neighbours": "4 As at 2.56 Å", "replaces_atom": 113, "counts_as_the_interface": false, "energy_eV": {"r2SCAN": 0.0, "HSE06": 0.0}}], "change_in_an_electrons_potential_energy": {"about": "In r²SCAN, with the dopant on that lowest site: the median over the other atoms in slices of 4 Å, against the deep atoms of InP.", "height_over_the_boundary_A": [-26, -22, -19, -14, -10, -6, -2, 2, 6, 10, 14, 18, 22, 26, 29], "eV": [0.01, 0.01, 0.01, 0.0, -0.02, -0.04, -0.07, -0.09, -0.1, -0.06, -0.04, -0.03, -0.02, -0.01, 0.0]}, "why_null": ["For r²SCAN's shift, HSE06's shift, the lower density's shift and a shift in sites: the doped cell has a partly filled band or bent bands, so that the shift depends on where it's read."], "structures": {"about": "Cartesian positions in Å, both relaxed in r²SCAN. The doped one has the lowest site at the interface, and began from PET-MAD's relaxed structure. Atoms count from 1.", "cell": [[8.3534, 0.0, 0.0], [0.0, 8.3534, 0.0], [0.0, 0.0, 59.0332]], "boundary_z": 28.12, "clean": ["In 0.000 0.000 0.766", "In 4.176 4.177 0.767", "In 4.176 0.000 0.718", "In 0.000 4.177 0.719", "P 2.099 0.019 2.221", "P 6.276 4.196 2.221", "P 6.253 -0.020 2.221", "P 2.077 4.157 2.221", "In 2.088 2.088 3.719", "In 6.265 6.265 3.718", "In 2.088 6.265 3.680", "In 6.264 2.088 3.680", "P 4.185 2.090 5.176", "P 0.009 6.267 5.176", "P 4.167 6.262 5.176", "P -0.010 2.085 5.176", "In 0.000 -0.001 6.655", "In 4.176 4.176 6.655", "In 4.176 -0.001 6.650", "In 0.000 4.176 6.650", "P 2.089 0.001 8.129", "P 6.266 4.178 8.129", "P 6.264 -0.003 8.129", "P 2.087 4.174 8.129", "In 2.088 2.087 9.608", "In 6.265 6.264 9.608", "In 2.088 6.264 9.604", "In 6.265 2.088 9.604", "P 4.177 2.088 11.083", "P 0.001 6.264 11.083", "P 4.176 6.264 11.083", "P -0.001 2.087 11.083", "In 0.000 -0.001 12.560", "In 4.176 4.176 12.560", "In 4.176 -0.001 12.559", "In 0.000 4.176 12.560", "P 2.088 -0.001 14.036", "P 6.265 4.176 14.036", "P 6.265 -0.001 14.036", "P 2.088 4.176 14.036", "In 2.088 2.087 15.513", "In 6.265 6.264 15.513", "In 2.088 6.264 15.513", "In 6.265 2.087 15.513", "P 4.176 2.086 16.990", "P -0.001 6.263 16.990", "P 4.177 6.265 16.990", "P 0.000 2.088 16.990", "In 0.000 -0.001 18.464", "In 4.176 4.176 18.464", "In 4.176 -0.001 18.468", "In 0.000 4.176 18.468", "P 2.086 -0.002 19.943", "P 6.263 4.175 19.943", "P 6.267 0.000 19.943", "P 2.090 4.177 19.943", "In 2.088 2.088 21.418", "In 6.264 6.264 21.417", "In 2.088 6.264 21.422", "In 6.265 2.088 21.422", "P 4.174 2.079 22.897", "P -0.003 6.255 22.897", "P 4.179 6.274 22.897", "P 0.002 2.097 22.897", "In -0.001 0.000 24.354", "In 4.176 4.176 24.354", "In 4.176 0.000 24.392", "In -0.001 4.176 24.392", "P 2.068 -0.012 25.852", "P 6.245 4.165 25.852", "P 6.284 0.011 25.852", "P 2.107 4.188 25.852", "In 2.088 2.088 27.306", "In 6.265 6.265 27.306", "In 2.088 6.265 27.354", "In 6.265 2.089 27.354", "As 4.153 1.977 28.913", "As -0.024 6.154 28.913", "As 4.200 6.378 28.913", "As 0.023 2.201 28.913", "In -0.002 0.001 30.344", "In 4.175 4.177 30.344", "Al 4.175 0.001 30.388", "Al -0.001 4.178 30.387", "As 2.166 -0.110 31.831", "As 6.343 4.067 31.831", "As 6.185 0.112 31.831", "As 2.008 4.288 31.831", "In 2.087 2.089 33.275", "In 6.264 6.266 33.275", "Al 2.087 6.266 33.315", "Al 6.264 2.090 33.315", "As 4.255 1.998 34.761", "As 0.078 6.175 34.761", "As 4.096 6.358 34.762", "As -0.080 2.182 34.761", "In -0.001 0.002 36.224", "In 4.175 4.178 36.224", "Al 4.176 0.001 36.229", "Al -0.001 4.178 36.229", "As 2.175 -0.090 37.692", "As 6.352 4.086 37.692", "As 6.176 0.093 37.692", "As 1.999 4.270 37.692", "In 2.087 2.089 39.155", "In 6.264 6.266 39.155", "Al 2.087 6.266 39.159", "Al 6.264 2.089 39.159", "As 4.264 2.000 40.622", "As 0.087 6.177 40.622", "As 4.087 6.356 40.622", "As -0.089 2.179 40.622", "In -0.001 0.001 42.087", "In 4.175 4.178 42.088", "Al 4.176 0.002 42.088", "Al -0.001 4.178 42.088", "As 2.177 -0.088 43.553", "As 6.353 4.088 43.553", "As 6.175 0.091 43.553", "As 1.998 4.267 43.553", "In 2.087 2.090 45.018", "In 6.264 6.266 45.018", "Al 2.087 6.266 45.018", "Al 6.264 2.089 45.018", "As 4.265 2.001 46.483", "As 0.089 6.177 46.483", "As 4.086 6.354 46.484", "As -0.090 2.177 46.484", "In -0.001 0.000 47.951", "In 4.176 4.177 47.951", "Al 4.176 0.001 47.947", "Al -0.001 4.177 47.947", "As 2.179 -0.087 49.414", "As 6.356 4.089 49.414", "As 6.173 0.089 49.414", "As 1.996 4.266 49.414", "In 2.088 2.089 50.882", "In 6.264 6.266 50.881", "Al 2.088 6.266 50.877", "Al 6.264 2.089 50.877", "As 4.268 2.009 52.344", "As 0.091 6.186 52.344", "As 4.085 6.345 52.344", "As -0.092 2.168 52.344", "In 0.000 0.000 53.831", "In 4.176 4.177 53.831", "Al 4.176 0.000 53.791", "Al -0.001 4.177 53.791", "As 2.198 -0.079 55.275", "As 6.375 4.098 55.275", "As 6.154 0.079 55.275", "As 1.977 4.256 55.275", "In 2.088 2.089 56.762", "In 6.265 6.265 56.762", "Al 2.088 6.265 56.719", "Al 6.265 2.088 56.719", "As 4.288 2.112 58.193", "As 0.112 6.289 58.193", "As 4.064 6.241 58.193", "As -0.112 2.065 58.193"], "doped": ["In 0.000 -0.023 0.775", "In 4.177 4.154 0.775", "In 4.177 -0.023 0.726", "In 0.000 4.154 0.726", "P 2.100 -0.004 2.230", "P 6.277 4.173 2.230", "P 6.254 -0.043 2.230", "P 2.077 4.134 2.230", "In 2.089 2.065 3.729", "In 6.265 6.241 3.729", "In 2.089 6.241 3.690", "In 6.265 2.065 3.690", "P 4.186 2.066 5.187", "P 0.010 6.243 5.187", "P 4.168 6.238 5.187", "P -0.009 2.061 5.187", "In 0.000 -0.025 6.667", "In 4.177 4.152 6.667", "In 4.177 -0.025 6.662", "In 0.000 4.152 6.663", "P 2.090 -0.024 8.143", "P 6.266 4.153 8.143", "P 6.264 -0.028 8.143", "P 2.087 4.149 8.143", "In 2.088 2.062 9.622", "In 6.265 6.239 9.622", "In 2.088 6.239 9.618", "In 6.265 2.062 9.618", "P 4.177 2.061 11.098", "P 0.001 6.238 11.098", "P 4.175 6.238 11.098", "P -0.001 2.061 11.098", "In -0.001 -0.027 12.576", "In 4.176 4.149 12.576", "In 4.176 -0.028 12.576", "In -0.001 4.149 12.575", "P 2.087 -0.029 14.054", "P 6.264 4.148 14.053", "P 6.265 -0.029 14.054", "P 2.088 4.148 14.053", "In 2.087 2.059 15.531", "In 6.264 6.236 15.531", "In 2.087 6.236 15.531", "In 6.264 2.059 15.531", "P 4.175 2.057 17.009", "P -0.001 6.233 17.010", "P 4.176 6.236 17.008", "P -0.001 2.059 17.010", "In -0.002 -0.031 18.485", "In 4.175 4.146 18.484", "In 4.175 -0.031 18.488", "In -0.002 4.146 18.490", "P 2.085 -0.032 19.965", "P 6.260 4.143 19.965", "P 6.265 -0.031 19.964", "P 2.090 4.146 19.965", "In 2.088 2.057 21.440", "In 6.261 6.233 21.440", "In 2.088 6.234 21.445", "In 6.261 2.056 21.445", "P 4.173 2.047 22.924", "P -0.005 6.221 22.918", "P 4.177 6.240 22.924", "P 0.000 2.066 22.918", "In -0.003 -0.033 24.372", "In 4.174 4.143 24.388", "In 4.174 -0.033 24.419", "In -0.003 4.144 24.416", "P 2.061 -0.046 25.876", "P 6.251 4.133 25.887", "P 6.286 -0.022 25.877", "P 2.097 4.153 25.886", "In 2.070 2.049 27.337", "In 6.277 6.237 27.338", "In 2.074 6.234 27.383", "In 6.274 2.051 27.383", "As 4.149 1.945 28.922", "As -0.024 6.150 28.981", "As 4.198 6.340 28.922", "As 0.019 2.135 28.980", "Ge -0.003 -0.034 30.341", "In 4.173 4.142 30.352", "Al 4.173 -0.034 30.380", "Al -0.004 4.143 30.410", "As 2.116 -0.145 31.783", "As 6.338 4.032 31.836", "As 6.230 0.078 31.783", "As 2.008 4.254 31.836", "In 2.069 2.044 33.257", "In 6.276 6.242 33.257", "Al 2.074 6.241 33.300", "Al 6.272 2.046 33.300", "As 4.250 1.952 34.729", "As 0.077 6.144 34.758", "As 4.096 6.336 34.729", "As -0.084 2.145 34.758", "In -0.004 -0.032 36.225", "In 4.173 4.144 36.191", "Al 4.173 -0.032 36.213", "Al -0.004 4.145 36.224", "As 2.177 -0.122 37.683", "As 6.344 4.053 37.676", "As 6.169 0.060 37.683", "As 2.002 4.239 37.676", "In 2.087 2.061 39.144", "In 6.259 6.231 39.144", "Al 2.086 6.233 39.149", "Al 6.261 2.059 39.149", "As 4.262 1.971 40.615", "As 0.085 6.147 40.611", "As 4.085 6.325 40.615", "As -0.091 2.150 40.612", "In -0.002 -0.028 42.078", "In 4.175 4.148 42.083", "Al 4.175 -0.028 42.081", "Al -0.002 4.149 42.079", "As 2.175 -0.115 43.546", "As 6.353 4.061 43.547", "As 6.174 0.063 43.546", "As 1.996 4.240 43.547", "In 2.087 2.062 45.013", "In 6.264 6.239 45.013", "Al 2.087 6.239 45.013", "Al 6.264 2.062 45.013", "As 4.265 1.976 46.479", "As 0.089 6.153 46.480", "As 4.087 6.329 46.480", "As -0.090 2.152 46.480", "In 0.000 -0.024 47.949", "In 4.176 4.153 47.949", "Al 4.176 -0.024 47.944", "Al 0.000 4.152 47.944", "As 2.180 -0.111 49.413", "As 6.356 4.066 49.413", "As 6.173 0.065 49.413", "As 1.997 4.242 49.413", "In 2.089 2.066 50.882", "In 6.265 6.242 50.882", "Al 2.089 6.242 50.877", "Al 6.265 2.065 50.877", "As 4.269 1.987 52.346", "As 0.092 6.164 52.346", "As 4.085 6.322 52.346", "As -0.091 2.145 52.346", "In 0.001 -0.022 53.834", "In 4.177 4.154 53.834", "Al 4.177 -0.022 53.793", "Al 0.001 4.154 53.793", "As 2.199 -0.101 55.279", "As 6.376 4.076 55.279", "As 6.155 0.056 55.279", "As 1.978 4.233 55.279", "In 2.089 2.066 56.767", "In 6.266 6.243 56.767", "Al 2.089 6.243 56.724", "Al 6.266 2.066 56.724", "As 4.289 2.089 58.200", "As 0.113 6.266 58.200", "As 4.065 6.218 58.200", "As -0.111 2.041 58.200"]}, "run_times": ["r²SCAN relaxation in our DFT code, 23 runs (160 atoms): 196 to 634 s each on 16 vCPUs (AMD EPYC).", "search of the dopant's sites with the learned potential PET-MAD (160 atoms): 223 s on 16 vCPUs (AMD EPYC).", "r²SCAN single point in our DFT code, 12 runs (2 to 160 atoms): 5 to 89 s each on 16 vCPUs (AMD EPYC).", "r²SCAN single point in our DFT code, 19 runs (160 atoms): 223 to 464 s each on 32 vCPUs (AMD EPYC, Intel Xeon).", "HSE06 single point in our DFT code, 10 runs (160 atoms): 149 to 177 s each on 32 vCPUs (AMD EPYC).", "r²SCAN relaxation in our DFT code, 4 runs (320 atoms): 171 to 404 s each on 32 vCPUs (AMD EPYC).", "r²SCAN single point in our DFT code, 4 runs (320 atoms): 404 to 746 s each on 60 vCPUs (AMD EPYC, Intel Xeon).", "r²SCAN band edges of a bulk crystal in our DFT code, 4 runs (2 to 8 atoms): 5 to 17 s each on 16 vCPUs (AMD EPYC).", "HSE06 band edges of a bulk crystal in our DFT code, 2 runs (2 to 8 atoms): 9 to 32 s each on 16 vCPUs (AMD EPYC)."]}